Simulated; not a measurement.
{"formula": "Li3NdHo2Te6", "space_group": "C2/m", "property": "band gap", "method": {"name": "HSE06, without phonons or spin–orbit coupling, but for the values that name the coupling", "program": "our DFT code", "known_error": "In our tests on six semiconductors with 4f electrons in the core, HSE06's gap was narrower than the measured one, mostly an edge of absorption, by 0.35 eV on average and by up to 0.6."}, "notes": ["Real 4f levels can lie within the gap, and absorb light below it.", "Coordinates of k are in the reciprocal axes of the conventional cell.", "The remaining notes are on the crystal's structure and ground state.", "Nd and Ho are calculated as trivalent, with their 4f electrons held in the core, so those moments and levels are left out. Their PAW files are pslibrary's, regenerated with an added f projector that was set by agreement with VASP.", "The ground state's values with spin–orbit coupling are our DFT code's without it, plus the changes that VASP finds in r²SCAN, since our DFT code can't add it with our PAW files that hold 4f electrons in the core."], "caution": "The crystal's structure or ground state is in some doubt; see the notes after the results.", "values": {"band_gap_eV": 1.47, "gap_type": "indirect", "valence_top_at": "Γ", "conduction_bottom_at": "zone-boundary point k = (0.5, 0.5, −0.5)", "least_direct_gap_eV": 2.17, "least_direct_gap_at": "zone-boundary point k = (0.5, 0.5, −0.5)", "band_gap_with_spin_orbit_eV": 1.19, "least_direct_gap_with_spin_orbit_eV": 2.06}, "structure": {"cell": {"a": 7.527, "b": 13.04, "c": 7.457, "beta": 109.63}, "sites": [["Li", "2a", 0, 0, 0], ["Li", "4g", 0, 0.3348, 0], ["Nd", "2d", 0, 0.5, 0.5], ["Ho", "4h", 0, 0.1668, 0.5], ["Te", "4i", 0.2431, 0, 0.7571], ["Te", "8j", 0.2436, 0.1712, 0.244]], "relaxed_in": "r²SCAN+rVV10", "starting_structure": "a calculated one from the Alexandria database"}, "ground_state": {"method": "r²SCAN+rVV10", "program": "our DFT code", "energy_above_hull_meV_per_atom": 3, "band_gap_eV": 1.16, "band_gap_with_spin_orbit_eV": 0.88, "magnetic_order_without_4f_moments": "none"}, "notes_on_the_results": {"notes": ["The gap with spin–orbit coupling is HSE06's, less the 0.28 eV that the coupling takes from the gap in VASP's r²SCAN on this structure. That is only an estimate, and may be too wide, since VASP's band edges weren't searched for. The least direct gap with it is estimated in the same way. The coupling can't be added in our DFT code, since our PAW files with 4f electrons in the core are only scalar-relativistic.", "The remaining notes are on the crystal's structure and ground state.", "The ground state's band edges weren't searched for again with spin–orbit coupling, so its gap with that may be too wide."]}, "run_times": {"this_property": ["Our DFT code, HSE06 single point with band energies (12 atoms, 40 k-points, bands at 2 k-points): 2.8 min on 16 vCPUs (Intel Xeon)."]}}